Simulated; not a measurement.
{"formula": "YSc6Mg", "space_group": "P-6m2", "property": "plasma frequency and Fermi velocity", "method": {"name": "r²SCAN", "program": "The DFT code and BoltzTraP2 26.3.1", "known_error": "In our tests on 28 metals, its plasma frequencies missed the measured ones by 13% in the median and were mostly too high, most of all in the magnets Fe and FeSn, at 1.7 and 2.6 times the measured."}, "notes": ["BoltzTraP2 interpolated the bands from 98 irreducible k-points. The sums over the Fermi surface are at 300 K, without spin–orbit coupling. The plasma frequency is Drude's, unscreened. All electrons are taken to have one mean free path λ, which isn't calculated. Correlations that make electrons heavier are left out.", "These are the figures of the magnetic order that is given, and can change much with that order.", "The remaining notes are on the crystal's structure and ground state.", "r²SCAN can give a metal moments that are too large, or that the real one lacks, and can choose the wrong order."], "structure": {"cell": {"a": 6.66, "c": 5.38}, "sites": [["Y", "1a", 0, 0, 0], ["Sc", "3j", 0.5, 0.5, 0], ["Sc", "3k", 0.8319, 0.1681, 0.5], ["Mg", "1d", "1/3", "2/3", 0.5]], "relaxed_in": "r²SCAN", "starting_structure": "a calculated one from the Alexandria database"}, "values": {"plasma_frequency_eV": 2.01, "rms_fermi_velocity_1e5_m_per_s": 2.17, "resistivity_times_mean_free_path_1e-16_ohm_m2": 29.3, "lowest_plasma_frequency_eV": 1.59, "highest_plasma_frequency_eV": 2.66, "resistivity_times_mean_free_path_along_best_axis_1e-16_ohm_m2": 18.0, "resistivity_times_mean_free_path_along_worst_axis_1e-16_ohm_m2": 42.7, "spin_polarisation_of_current_percent": -16}, "ground_state": {"method": "r²SCAN", "program": "dft", "energy_above_hull_meV_per_atom": 88, "magnetic_order": "ferromagnetic"}, "notes_on_the_results": {"notes": ["The plasma frequency is 1.59 eV in the ab plane and 2.66 along c, with a root mean square of 2.01.", "The resistivity times λ is 42.7 × 10⁻¹⁶ Ω m² in the ab plane and 18.0 along c, with a harmonic mean of 29.3.", "The mean plasma frequency is 1.30 eV for the majority spin and 1.53 eV for the minority spin, which add in squares. In these sums the two spins have 0.48 and 0.37 states per eV and atom, with root-mean-square velocities of 1.88 and 2.51 × 10⁵ m/s. With one relaxation time, the current's spin polarisation is 16%, in favour of the minority spin."]}, "run_times": {"this_property": ["r²SCAN single point with band energies, 3 runs (8 atoms, 640 k-points, spin-polarised): from 19 s (bands at 40 k-points) to 38 s (bands at 320 k-points) on 16 vCPUs (AMD EPYC), summing to 83 s.", "BoltzTraP2, band interpolation and Boltzmann transport, 2 runs (8 atoms, 19 bands): 5 s (40 irreducible k-points) and 6 s (98 irreducible k-points) on 4 vCPUs (AMD EPYC).", "Together these used 23 vCPU-minutes."]}}